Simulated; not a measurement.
{"formula": "Ba3Zr2MoO9", "space_group": "C2/m", "property": "band gap and magnetic moments under pressure", "method": {"name": "r²SCAN+U (U = 2.7 eV on Mo), from cells of slightly less and more volume with the shape and atoms relaxed, at 0 K", "program": "dft", "known_error": "In our tests of r²SCAN on nine mostly stiff crystals without moments, the gap's dE/d ln V was on average 1.0 eV from the measured one and its dE/dP 7 meV per GPa, though a soft crystal's error per GPa can be many times that, and those tests say nothing of a magnet's slopes."}, "notes": ["The remaining notes are on the crystal's structure and ground state.", "The gap in r²SCAN+U may be too narrow, but a U on Mo or W can also open a gap in a crystal that is really a metal.", "r²SCAN+U can choose the wrong magnetic order, or give one to a crystal that really has none.", "With a U, an order of the d orbitals can distort a crystal far more than it really does."], "values": {"gap_slope_with_pressure_meV_per_GPa": -10.6, "gap_slope_with_log_volume_eV": 1.76, "least_direct_gap_slope_with_log_volume_eV": 1.73, "log_moment_slope_with_log_volume": 0.32, "hydrostatic_bulk_modulus_GPa": 166}, "structure": {"cell": {"a": 10.247, "b": 5.866, "c": 7.219, "beta": 90.68}, "sites": [["Ba", "2a", 0, 0, 0], ["Ba", "4i", 0.3328, 0, 0.6645], ["Zr", "4i", 0.3329, 0, 0.1695], ["Mo", "2c", 0, 0, 0.5], ["O", "2b", 0, 0.5, 0], ["O", "4e", 0.25, 0.25, 0], ["O", "4i", 0.1691, 0, 0.3353], ["O", "8j", 0.0794, 0.2444, 0.6632]], "relaxed_in": "r²SCAN+U (U = 2.7 eV on Mo)", "starting_structure": "a calculated one from the Alexandria database"}, "ground_state": {"method": "r²SCAN+U", "program": "dft", "energy_above_hull_meV_per_atom": 1, "band_gap_eV": 1.03, "magnetic_order": "antiferromagnetic"}, "notes_on_the_results": {"notes": ["With 2% less and more volume (steps of 0.02 in ln V), and the shape and atoms relaxed, in the same magnetic order, the pressure changes by +3.46 and −3.16 GPa, which is a bulk modulus of 166 GPa. Each 1% of volume changes a by 0.34%, b by 0.32% and c by 0.34%, and the angles too.", "The r²SCAN+U gap changes by −37 meV when squeezed and by +34 meV when stretched, so dE/d ln V is 1.76 eV and dE/dP is −10.6 meV per GPa.", "The least direct gap changes by −36 meV when squeezed and by +33 meV when stretched, so its dE/d ln V is 1.73 eV and its dE/dP is −10.5 meV per GPa.", "The integral of the spin density's size, which is 0.14 μB per atom, changes by −0.64% when squeezed and by +0.64% when stretched, so d ln m/d ln V is 0.32.", "The remaining notes are on the crystal's structure and ground state.", "The crystal's relaxation began in space group P-3m1 with 15 atoms in the primitive cell, and didn't keep that symmetry."]}, "run_times": {"this_property": ["r²SCAN+U relaxation in a fixed cell, 7 runs (30 atoms, 108 k-points, spin-polarised): from 2.9 min (3 steps) to 10 min (7 steps) on 16 vCPUs, summing to 42 min.", "r²SCAN+U single point with band energies, 3 runs (30 atoms, 108 k-points, bands at 49 k-points, spin-polarised): 92 s to 2.0 min each on 16 vCPUs, summing to 5.3 min.", "Together these used 13 vCPU-hours."]}}